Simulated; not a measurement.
{"formula": "Cs2Mg3SnAs4", "space_group": "Cm", "property": "Mössbauer parameters", "of": {"nucleus": "119Sn"}, "method": {"name": "r²SCAN+rVV10", "program": "dft", "known_error": "In our tests its isomer shifts missed 27 measured ones by 0.12 mm/s on average, and its splittings were typically a quarter off, and too large for tin(II)."}, "notes": ["The parameters are for atoms at rest. Velocities are for the γ ray of 23.87 keV. The splitting has the sign of eQVzz, for the excited level's tabulated quadrupole moment Q of −132 mb (Stone, IAEA, INDC(NDS)-0833, 2021).", "The isomer shift is against CaSnO₃ or SnO₂, from the density at the nucleus by a straight line that is fitted to the measured shifts of 27 sites. How well it ranks similar crystals hasn't been tested.", "Spin–orbit coupling is left out, which can move the gradients at and beside Sn. In our tests it moved some heavy elements' by next to nothing, and Bi's in Bi₂Se₃ by over half.", "Where the asymmetry is near 1, the signs and Vzz's axis say little."], "caution": "The crystal's structure or ground state is in some doubt; see the notes after the results.", "structure": {"cell": {"a": 19.225, "b": 4.409, "c": 7.654, "beta": 113.5}, "sites": [["Cs", "2a", 0, 0, 0], ["Cs", "2a", 0.4961, 0, 0.5054], ["Mg", "2a", 0.1826, 0, 0.8412], ["Mg", "2a", 0.2907, 0, 0.615], ["Mg", "2a", 0.6804, 0, 0.3628], ["Sn", "2a", 0.7994, 0, 0.1513], ["As", "2a", 0.1407, 0, 0.4767], ["As", "2a", 0.3457, 0, 0.014], ["As", "2a", 0.6509, 0, 0.9892], ["As", "2a", 0.8447, 0, 0.5215]], "relaxed_in": "r²SCAN+rVV10", "starting_structure": "a calculated one, made by putting other elements into a structure from the Materials Project or the Crystallography Open Database and relaxing it with the learned potential PET-OMat"}, "values": {"sites": {"Sn": {"isomer_shift_mm_per_s": 1.74, "quadrupole_splitting_mm_per_s": 0.77, "Vzz_1e21_V_per_m2": -8.19, "asymmetry": 0.95, "Vzz_axis": "at 39° to its shortest bond (to As)"}}}, "ground_state": {"method": "r²SCAN+rVV10", "program": "dft", "energy_above_hull_meV_per_atom": 3, "magnetic_order": "none"}, "notes_on_the_results": {"notes": ["By Löwdin's projections, Sn's valence shell holds 1.32 s and 2.31 p electrons, of which the p orbital along the axis of Vzz holds 0.79 electrons, and the two across it 0.76 each on average. These counts move charge from anions to cations, so they compare only between sites with like neighbours, and to about 0.03 electron. In our tests an imbalance of under 0.2 electron followed the gradient poorly. In a few test crystals an s electron was worth about +3.6 mm/s of shift, and a p electron −0.4.", "The remaining notes are on the crystal's structure and ground state.", "In r²SCAN+rVV10, a gap as narrow as this crystal's is often half the real one, or less."]}, "run_times": {"this_property": ["r²SCAN+rVV10 single point with electric field gradients, 2 runs (10 atoms): 68 s (768 k-points) and 2.0 min (1,440 k-points) on 16 vCPUs (Intel Xeon).", "r²SCAN+rVV10 single point (10 atoms, 405 k-points): 28 s on 16 vCPUs (AMD EPYC).", "Together these used 58 vCPU-minutes."]}}